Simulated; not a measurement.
{"formula": "CdS", "space_group": "F-43m", "property": "sound speeds, the Debye temperature, and rough estimates of the thermal conductivity", "method": {"name": "Christoffel's equation for sound, starting from the crystal as relaxed in PBE+D3", "program": "dft", "run_in": "PBE+D3", "by_quantity": ["Debye temperature, longitudinal speed of sound, transverse speed of sound: PBE+D3, from the elastic constants"], "in_general": "The elastic constants, from strained cells in the ground state's own method, give the speeds and the Debye temperature. Cahill's model gives the conductivity of a glass, and Slack's formula a rough one for the crystal, with no scattering calculated and the anharmonicity guessed from Poisson's ratio. In our test on 51 measured crystals, with r²SCAN's elastic constants, Slack's was typically off by a factor of 2.6, either way. The ground state's own program gives the stresses. Our own scripts fit the elastic constants to them, and apply the published formulas."}, "structure": {"cell": {"a": 5.853}, "sites": [["Cd", "4a", 0, 0, 0], ["S", "4c", 0.25, 0.25, 0.25]], "relaxed_in": "PBE+D3", "starting_structure": "a measured one from the Crystallography Open Database"}, "values": {"longitudinal_sound_speed_of_a_polycrystal_in_km/s": 4.09, "shear_sound_speed_of_a_polycrystal_in_km/s": 1.83, "Debye_mean_of_the_sound_speeds_in_km/s": 2.03, "highest_sound_speed_in_any_direction_in_km/s": 4.37, "lowest_sound_speed_in_any_direction_in_km/s": 1.33, "acoustic_impedance_of_a_polycrystal_in_MRayl": 19.6, "Debye_temperature_from_the_elastic_constants_in_K": 206, "least_lattice_thermal_conductivity_at_300_K_by_Cahill's_model_in_W/(m_K)": 0.48, "lattice_thermal_conductivity_at_300_K_by_Slack's_formula_in_W/(m_K)": 2.1}, "notes_on_the_results": {"notes": ["Sound, from the elastic constants by the DFT code's PBE+D3: in a polycrystal 4.09 km/s lengthwise and 1.83 in shear, from a bulk modulus of 58.9 GPa, a shear modulus of 15.9 GPa and a density of 4.79 g/cm³. Its acoustic impedance is 19.6 MRayl.", "The three waves' speeds in km/s are 3.83, 2.25 and 2.25 along a. Over all directions they range from 1.33 to 4.37.", "Debye temperature: 206 K, from a mean speed of 2.03 km/s, which is over the single crystal's directions and weights the slowest waves most.", "Cahill's model gives 0.48 W/(m K) at 300 K for the conductivity that its lattice would have as a glass, which is roughly the least that it could have.", "Slack's formula gives 2.1 W/(m K) at 300 K, for 2 atoms in the primitive cell and a Grüneisen parameter of 2.36, which is only guessed from Poisson's ratio, 0.38. No scattering of phonons was calculated."]}, "run_times": {"this_calculation": ["PBE+D3 relaxation in a fixed cell for the elastic constants, 2 runs (2 atoms, 7×7×7 k-mesh, 3 steps): 6 to 7 s each on 4 vCPUs (Intel Xeon)."]}}